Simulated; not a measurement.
{"formula": "Ca2LaIr", "space_group": "Cmcm", "property": "one free layer's structure and bands, and the energy to peel it off the crystal", "method": {"name": "r²SCAN+rVV10", "program": "dft", "known_error": "Layers with moments or a Hubbard U are all but untested against measurement, and in our tests of r²SCAN+rVV10 on others its exfoliation energies lay within the wide scatter of measurements for three crystals and 35% under the one measurement for a fourth, and of gapless layers only graphene has been compared, whose work function it put 0.3 eV too low."}, "notes": ["Those differ slightly, which adds to the error of any difference between the runs, and can by itself fail a check.", "The layer's values leave out spin–orbit coupling.", "r²SCAN can give a metal moments that the real one lacks, so the layer's may be false, and so may the bands that it has with them.", "The layer was relaxed with about 14 Å of vacuum between its images, keeping its symmetry, and wasn't tested for distortions or unstable vibrations. Its cell is converged to about 0.3% by its stress, with any steps made between relaxations in fixed cells.", "The space group and the ground state are the bulk crystal's, as are the sizes of the errors in the later notes, though their warnings about the method hold for the layer too."], "caution": "Some of these results are doubtful; see the notes after them.", "values": {"exfoliation_energy_meV_per_Å2": 68.6, "exfoliation_energy_meV_per_atom": 326, "layer_band_gap_eV": 0.0, "layer_states_at_fermi_level_per_eV_per_atom": 0.76, "layer_work_function_eV": 2.96, "layer_magnetic_order": "ferromagnetic", "layer_net_moment_μB_per_formula_unit": 0.43, "layer_thickness_between_outermost_nuclei_Å": 4.35, "layer_strain_when_freed_percent": {"least": -1.3, "greatest": 1.3}, "layer_spacing_in_the_crystal_Å": 6.53, "shortest_contact_between_layers_Å": 4.08}, "structure": {"free_layer": {"layer_group_in_its_standard_setting": "pmmn", "cell": {"a": 3.948, "b": 9.636, "gamma": 90.0}, "columns": ["element", "x", "y", "height_Å"], "atoms": [["Ca", 0.75, 0.5721, -1.224], ["Ca", 0.75, 0.9279, -1.224], ["Ca", 0.25, 0.0721, 1.224], ["Ca", 0.25, 0.4279, 1.224], ["La", 0.25, 0.25, -2.174], ["La", 0.75, 0.75, 2.174], ["Ir", 0.75, 0.25, -0.332], ["Ir", 0.25, 0.75, 0.332]], "relaxed_in": "r²SCAN+rVV10"}, "bulk_crystal": {"cell": {"a": 3.999, "b": 13.057, "c": 9.512}, "sites": [["Ca", "8f", 0, 0.1533, 0.0712], ["La", "4c", 0, 0.4142, 0.25], ["Ir", "4c", 0, 0.7724, 0.25]], "relaxed_in": "r²SCAN+rVV10", "starting_structure": "a calculated one from the Open Quantum Materials Database"}}, "ground_state": {"method": "r²SCAN+rVV10", "program": "dft", "energy_above_hull_meV_per_atom": 7, "magnetic_order": "none"}, "notes_on_the_results": {"notes": ["Unlike the crystal, the free layer has moments, from a start with parallel spins, which alone was tried.", "The shortest contact between the crystal's layers is Ca–La, which may be partly a chemical bond, unlike those in the van der Waals crystals of our tests."]}, "run_times": {"this_property": ["r²SCAN+rVV10 single point, 9 runs (8 atoms): from 25 s to 41 s (both of those: 840 k-points) on 16 vCPUs (AMD EPYC), summing to 4.8 min.", "r²SCAN+rVV10 single point (8 atoms, 84 k-points, cell with vacuum): 39 s on 4 vCPUs (AMD EPYC).", "r²SCAN+rVV10 relaxation in a fixed cell, 4 runs (8 atoms, 84 k-points, spin-polarised, cell with vacuum): from 2.2 min (4 steps) to 4.9 min (5 steps) on 16 vCPUs (AMD EPYC), summing to 14 min.", "r²SCAN+rVV10 relaxation in a fixed cell, 2 runs (8 atoms, 84 k-points, spin-polarised, cell with vacuum): 42 s (4 steps) and 45 s (3 steps) on 16 vCPUs (AMD EPYC).", "r²SCAN+rVV10 single point with band energies (8 atoms, 84 k-points, bands at 97 k-points, spin-polarised, cell with vacuum): 67 s on 16 vCPUs (AMD EPYC).", "Together these used 5.7 vCPU-hours."]}}